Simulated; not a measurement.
{"formula": "KLaGeSe4", "space_group": "P2_1", "property": "relaxed structure and formation energy", "method": {"name": "r²SCAN+rVV10", "program": "dft", "known_error": "On compounds with a large volume per atom in our tests, it missed measured formation enthalpies by 0.06 eV per atom and volumes by 1.7% on average. Its competing phases and elements may have used any of our builds. Put on one zero, their energies agreed within 0.13 meV per atom in nine of ten, but about one magnetic run in fifty ended in another state."}, "notes": ["A learned potential took the relaxation's first steps, and DFT finished it. No distortion of lower symmetry was looked for, except any that an order of spins or orbitals brings, so the crystal may be unstable against one.", "The hull is built from a list of measured and predicted phases of these elements, in the same method. Most of those were relaxed by a learned potential and then loosely by DFT, which in a few left the potential's cell as it was.", "A label such as Se1 counts that element's sites, in the structure's order.", "Our list of phases has no other structure of this formula, so none was compared.", "The gap in r²SCAN+rVV10 is typically 20 to 30% too narrow, by our tests."], "values": {"formation_energy_eV_per_atom": -1.383, "energy_above_hull_meV_per_atom": 0, "cohesive_energy_eV_per_atom": 4.24, "band_gap_eV": 2.0, "gap_is_direct": false, "least_direct_gap_eV": 2.06, "density_g_per_cm3": 4.56, "volume_Å3_per_atom": 29.44, "magnetic_order": "none", "dimensions_of_bonding": 3, "is_polar": true, "nearest_neighbours_Å": {"Ge–Se": 2.32, "La–Se": 3.03, "K–Se": 3.34}, "neighbours": {"K": "8 Se at 3.34 to 3.87 Å [1 more Se at 4.43 Å]", "La": "7 Se at 3.03 to 3.22 Å", "Ge": "4 Se (1 at 2.32, 1 at 2.35 and 2 at 2.36 Å) [GeSe₄ tetrahedron, angles 102 to 114°]", "Se1": "1 Ge at 2.36 Å, 2 La at 3.06 and 3.22 Å and 1 K at 3.34 Å", "Se2": "1 Ge at 2.32 Å, 1 La at 3.03 Å and 3 K (1 at 3.34, 1 at 3.51 and 1 at 3.87 Å)", "Se3 and Se4": "1 Ge at 2.35 to 2.36 Å, 2 La at 3.08 to 3.12 Å and 2 K at 3.40 to 3.50 Å"}, "shortest_distances_of_other_pairs_Å": {"La–Ge": 3.63, "K–Ge": 3.9}, "lowest_mixture_of_other_formulas": [{"formula": "K4Ge3Se8", "space_group": "Ccce", "share_of_atoms": 0.514, "formation_energy_eV_per_atom": -0.884, "structure_is_by_analogy": true}, {"formula": "La6Ge3Se14", "space_group": "P3", "share_of_atoms": 0.307, "formation_energy_eV_per_atom": -1.666, "structure_is_by_analogy": true}, {"formula": "La10Se19", "space_group": "P4_2/n", "share_of_atoms": 0.097, "formation_energy_eV_per_atom": -2.102, "structure_is_from": "the Materials Project"}, {"formula": "KLa5Se8", "space_group": "I-4", "share_of_atoms": 0.082, "formation_energy_eV_per_atom": -2.293, "structure_is_from": "Alexandria"}], "energy_above_that_mixture_meV_per_atom": -25}, "structure": {"cell": {"a": 6.903, "b": 7.039, "c": 8.914, "beta": 107.88}, "sites": [["K", "2a", 0.2432, 0, 0.4375], ["La", "2a", 0.2673, 0.0075, 0.9447], ["Ge", "2a", 0.2837, 0.4773, 0.1867], ["Se", "2a", 0.0844, 0.4312, 0.9218], ["Se", "2a", 0.0863, 0.4733, 0.3558], ["Se", "2a", 0.4707, 0.7332, 0.7632], ["Se", "2a", 0.4889, 0.7506, 0.2236]], "relaxed_in": "r²SCAN+rVV10", "before_relaxation": {"source": "a calculated one from the Materials Project", "space_group": "P2_1", "cell": {"a": 7, "b": 7.126, "c": 9.201, "beta": 107.64}, "sites": [["K", "2a", 0.242, 0, 0.4366], ["La", "2a", 0.2669, 0.0113, 0.9459], ["Ge", "2a", 0.2826, 0.4793, 0.1828], ["Se", "2a", 0.0817, 0.4261, 0.9254], ["Se", "2a", 0.0821, 0.4758, 0.3468], ["Se", "2a", 0.4711, 0.7362, 0.7695], ["Se", "2a", 0.4874, 0.7532, 0.2164]]}}, "notes_on_the_results": {"notes": ["Through its 7 Se, La shares edges with 2 La and 3 Ge, and corners with 2 La and 1 Ge. Through its 4 Se, Ge shares edges with 3 La, and a corner with 1 La. That count leaves out K.", "The formation energy is relative to bcc K, double hcp La, diamond Ge and trigonal Se.", "The relaxed crystal is itself among the listed phases, one from the Materials Project, and the Materials Project or the COD lists a sample in its space group.", "No moments survive from a start with parallel spins.", "The band gap is indirect, from Γ to the zone-boundary point k = (0.5, 0, 0). The least direct gap lies at a point near k = (0.05, 0, −0.19). Here k is in the reciprocal axes of the conventional cell."]}, "run_times": {"relaxation_and_ground_state": ["r²SCAN+rVV10 single point (14 atoms, 24 k-points, spin-polarised): 30 s on 4 vCPUs (AMD EPYC).", "r²SCAN+rVV10 single point (14 atoms, 96 k-points): 26 s on 16 vCPUs (AMD EPYC).", "r²SCAN+rVV10 relaxation (14 atoms, 24 k-points, 6 steps): 15 s on 16 vCPUs (AMD EPYC).", "r²SCAN+rVV10 single point with band energies, 2 runs (14 atoms, 24 k-points): 14 s (bands at 32 k-points) and 21 s (bands at 76 k-points) on 16 vCPUs (AMD EPYC).", "r²SCAN+rVV10 single point with band energies (14 atoms, 24 k-points, bands at 11 k-points): 23 s on 4 vCPUs (AMD EPYC).", "Together these used 24 vCPU-minutes."]}}